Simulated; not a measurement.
{"formula": "LaIr2Al10", "space_group": "Cmcm", "property": "electric field gradients and quadrupole couplings", "method": {"name": "r²SCAN", "program": "dft", "known_error": "These runs use's own PAW data, which differ from the ground state's."}, "notes": ["The gradients are for atoms at rest. Vzz is the tensor's principal value of largest size. A coupling is the size of eQVzz/h, for the isotope's tabulated quadrupole moment Q (Stone, IAEA, INDC(NDS)-0833, 2021). A site's number counts its element's sites in the structure's order.", "Spin–orbit coupling is left out, which can move the gradients at and beside Ir. In our tests it moved some heavy elements' by next to nothing, and Bi's in Bi₂Se₃ by over half."], "caution": "Some of these results are doubtful; see the notes after them.", "values": {"sites": {"La": {"Vzz_1e21_V_per_m2": 1.88, "asymmetry": 0.23, "isotope": "139La", "quadrupole_coupling_size_MHz": 9.39, "highest_NQR_line_MHz": 2.0}, "Ir": {"Vzz_1e21_V_per_m2": 5.19, "asymmetry": 0.5, "Vzz_axis": "at 22° to its shortest bond (to Al)", "isotope": "191Ir", "quadrupole_coupling_size_MHz": 102, "highest_NQR_line_MHz": 53.3}, "Al1": {"Vzz_1e21_V_per_m2": -3.14, "asymmetry": 0.2, "isotope": "27Al", "quadrupole_coupling_size_MHz": 11.1, "highest_NQR_line_MHz": 3.32}, "Al2": {"Vzz_1e21_V_per_m2": 1.98, "asymmetry": 0.41, "isotope": "27Al", "quadrupole_coupling_size_MHz": 7.0, "highest_NQR_line_MHz": 2.04}, "Al3": {"Vzz_1e21_V_per_m2": 2.57, "asymmetry": 0.12, "isotope": "27Al", "quadrupole_coupling_size_MHz": 9.09, "highest_NQR_line_MHz": 2.72}, "Al4": {"Vzz_1e21_V_per_m2": -1.2, "asymmetry": 0.43, "isotope": "27Al", "quadrupole_coupling_size_MHz": 4.26, "highest_NQR_line_MHz": 1.23}, "Al5": {"Vzz_1e21_V_per_m2": 2.3, "asymmetry": 0.33, "isotope": "27Al", "quadrupole_coupling_size_MHz": 8.15, "highest_NQR_line_MHz": 2.4}}}, "structure": {"cell": {"a": 9.056, "b": 10.329, "c": 9.162}, "sites": [["La", "4c", 0, 0.1246, 0.25], ["Ir", "8d", 0.25, 0.25, 0], ["Al", "8e", 0.2226, 0, 0], ["Al", "8f", 0, 0.1602, 0.6041], ["Al", "8f", 0, 0.3803, 0.054], ["Al", "8g", 0.1456, 0.628, 0.25], ["Al", "8g", 0.2294, 0.3691, 0.25]], "relaxed_in": "r²SCAN", "starting_structure": "a guess, made by putting other elements into another crystal's structure, and relaxing or resizing it with learned potentials"}, "ground_state": {"method": "r²SCAN", "program": "dft", "energy_above_hull_meV_per_atom": 0, "magnetic_order": "none"}, "notes_on_the_results": {"notes": ["By Löwdin's projections in the DFT code, Ir's d orbitals hold 8.16 electrons, and dxy + dx²−y² − (dxz + dyz)/2 − dz² is +0.01, with z along the axis of Vzz. These counts move charge from anions to cations, so they compare only between sites with like neighbours, and to about 0.03 electron. A positive imbalance makes Vzz more positive, but uneven p orbitals, which aren't counted, often outweigh it.", "The gradient at Ir is less sure than the known error says.", "At La, Al1, Al2, Al3, Al4 and Al5, a coarser mesh of k-points may change the gradient by up to a quarter, or by 0.04 × 10²¹ V/m² where it is small."]}, "run_times": {"this_property": ["r²SCAN single point with electric field gradients (26 atoms, 256 k-points): 2.7 min on 4 vCPUs (Intel Xeon).", "r²SCAN single point with electric field gradients on a coarser k-mesh as a check (26 atoms, 128 k-points): 51 s on 4 vCPUs (Intel Xeon).", "r²SCAN single point (26 atoms, 240 k-points): 21 s on 16 vCPUs (AMD EPYC).", "Together these used 20 vCPU-minutes."]}}